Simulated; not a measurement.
{"formula": "WNi5Ir6", "space_group": "Immm", "property": "relaxed structure and formation energy", "method": {"name": "r²SCAN", "program": "dft", "known_error": "On magnetic metals in our tests, it missed measured formation enthalpies by 0.08 eV per atom and volumes by 2% on average. Its competing phases and elements may have used any of our builds. Put on one zero, their energies agreed within 0.13 meV per atom in nine of ten, but about one magnetic run in fifty ended in another state."}, "notes": ["A learned potential took the relaxation's first steps, and DFT finished it. No distortion of lower symmetry was looked for, except any that an order of spins or orbitals brings, so the crystal may be unstable against one.", "The values with spin–orbit coupling rest on a further run, with no atom moved and the spins started along c. All the others leave it out.", "The hull is built from a list of measured and predicted phases of these elements, in the same method. Most of those were relaxed by a learned potential and then loosely by DFT, which in a few left the potential's cell as it was.", "In our tests the cohesive energies of 22 transition metals missed by 0.4 eV per atom on average, and a compound carries its elements' errors in proportion.", "The states at the Fermi level are averaged over about 0.1 eV.", "A label such as Ni1 counts that element's sites, in the structure's order.", "The formation energy is relative to bcc W, ferromagnetic fcc Ni and fcc Ir.", "Our list of phases has no other structure of this formula, so none was compared.", "r²SCAN can give a metal moments that are too large, or that the real one lacks, and can choose the wrong order."], "caution": "Some of these results are doubtful; see the notes after them.", "values": {"formation_energy_eV_per_atom": -0.054, "energy_above_hull_meV_per_atom": 79, "cohesive_energy_eV_per_atom": 6.22, "band_gap_eV": 0.0, "states_at_fermi_level_per_eV_per_atom": 0.86, "unenhanced_sommerfeld_coefficient_mJ_per_K2_per_mol_of_atoms": 2.04, "density_g_per_cm3": 17.5, "volume_Å3_per_atom": 12.89, "magnetic_order": "ferrimagnetic", "kind_of_order_is_decided_in_this_method": false, "net_moment_μB_per_formula_unit": 1.46, "formation_energy_with_spin_orbit_eV_per_atom": -0.063, "band_gap_with_spin_orbit_eV": 0.0, "states_at_fermi_level_with_spin_orbit_per_eV_per_atom": 0.91, "dimensions_of_bonding": 3, "is_polar": false, "nearest_neighbours_Å": {"Ni–Ir": 2.57, "W–Ir": 2.63}, "neighbours": {"W": "8 Ir (4 at 2.63 and 4 at 2.65 Å) and 4 Ni at 2.64 Å [cuboctahedron]", "Ni1": "8 Ir (4 at 2.57 and 4 at 2.61 Å) and 4 Ni at 2.70 Å [cuboctahedron]", "Ni2": "8 Ir (2 at 2.57, 2 at 2.59 and 4 at 2.60 Å) and 4 Ni (2 at 2.70 and 2 at 2.74 Å) [cuboctahedron]", "Ni3": "8 Ir (2 at 2.59, 4 at 2.62 and 2 at 2.63 Å), 2 W at 2.64 Å and 2 Ni at 2.74 Å [cuboctahedron]", "Ir1": "6 Ni (4 at 2.57 and 2 at 2.59 Å), 2 W at 2.65 Å and 4 Ir at 2.71 Å [cuboctahedron]", "Ir2": "7 Ni at 2.59 to 2.63 Å, 1 W at 2.63 Å and 4 Ir (2 at 2.66 and 2 at 2.71 Å) [cuboctahedron]"}, "shortest_distances_of_other_pairs_Å": {"W–W": 3.81}, "lowest_mixture_of_other_formulas": [{"formula": "NiIr", "space_group": "I4_1/amd", "share_of_atoms": 0.5, "formation_energy_eV_per_atom": -0.021, "structure_is_from": "Alexandria"}, {"formula": "WIr3", "space_group": "P6_3/mmc", "share_of_atoms": 0.333, "formation_energy_eV_per_atom": -0.367, "structure_is_from": "the Materials Project"}, {"formula": "Ni", "share_of_atoms": 0.167}], "energy_above_that_mixture_meV_per_atom": 79}, "structure": {"cell": {"a": 3.809, "b": 7.124, "c": 11.405}, "sites": [["W", "2a", 0, 0, 0], ["Ni", "2d", 0.5, 0, 0.5], ["Ni", "4i", 0, 0, 0.3326], ["Ni", "4j", 0.5, 0, 0.1597], ["Ir", "4h", 0, 0.2422, 0.5], ["Ir", "8l", 0, 0.2525, 0.1688]], "relaxed_in": "r²SCAN", "before_relaxation": {"source": "a calculated one from the Alexandria database", "space_group": "Immm", "cell": {"a": 3.831, "b": 7.228, "c": 11.466}, "sites": [["W", "2a", 0, 0, 0], ["Ni", "2d", 0.5, 0, 0.5], ["Ni", "4i", 0, 0, 0.3334], ["Ni", "4j", 0.5, 0, 0.1599], ["Ir", "4h", 0, 0.2426, 0.5], ["Ir", "8l", 0, 0.2521, 0.1685]]}}, "notes_on_the_results": {"notes": ["The magnetic order is undecided, since the lowest states are too close to rank with confidence."]}, "run_times": {"relaxation_and_ground_state": ["The learned potential PET-OMat, first guess at the structure, which DFT may not use (12 atoms): 9 s on 4 vCPUs (AMD EPYC).", "r²SCAN single point (12 atoms, 72 k-points, spin-polarised): 1.7 min on 4 vCPUs (Intel Xeon).", "r²SCAN single point, 3 runs (24 atoms, 144 k-points, spin-polarised, light settings): 5.3 to 6.3 min each on 16 vCPUs (Intel Xeon), summing to 17 min.", "r²SCAN relaxation, 2 runs (12 atoms, spin-polarised): 38 s (288 k-points, 5 steps) and 49 s (540 k-points, 4 steps) on 16 vCPUs (Intel Xeon).", "r²SCAN single point, 11 runs (12 atoms, 189 k-points, light settings): from 26 s to 1.8 min (spin-polarised) on 4 vCPUs (Intel Xeon), summing to 14 min.", "r²SCAN single point, 16 runs (spin-polarised): from 15 s (12 atoms, 288 k-points, light settings) to 3.8 min (24 atoms, 144 k-points, light settings) on 16 vCPUs (Intel Xeon), summing to 16 min.", "r²SCAN single point with band energies (12 atoms, 540 k-points, bands at 233 k-points, spin-polarised): 37 s on 16 vCPUs (AMD EPYC).", "r²SCAN single point with density of states (12 atoms, 135 k-points, 1,080-point k-mesh for the density of states, spin-polarised): 22 s on 16 vCPUs (Intel Xeon).", "r²SCAN+SOC single point with density of states (12 atoms, 135 k-points, 1,080-point k-mesh for the density of states): 1.7 min on 16 vCPUs (Intel Xeon).", "Together these used 11 vCPU-hours."]}}